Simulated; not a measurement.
{"formula": "K3DyAs2S8", "space_group": "C2/c", "property": "band gap", "method": {"name": "HSE06, without phonons or spin–orbit coupling", "program": "our DFT code", "known_error": "In our tests on six semiconductors with 4f electrons in the core, HSE06's gap was narrower than the measured one, mostly an edge of absorption, by 0.35 eV on average and by up to 0.6."}, "notes": ["Real 4f levels can lie within the gap, and absorb light below it.", "Coordinates of k are in the reciprocal axes of the conventional cell.", "The remaining notes are on the crystal's structure and ground state.", "Dy is calculated as trivalent, with its 4f electrons held in the core, so their moment and levels are left out. Its PAW file is pslibrary's, regenerated with an added f projector that was set by agreement with VASP."], "structure": {"cell": {"a": 10.313, "b": 18.511, "c": 8.742, "beta": 116.7}, "sites": [["K", "4a", 0, 0, 0], ["K", "4e", 0, 0.236, 0.25], ["K", "4e", 0, 0.4938, 0.25], ["Dy", "4e", 0, 0.7436, 0.25], ["As", "8f", 0.2193, 0.3778, 0.1012], ["S", "8f", 0.0129, 0.3559, 0.5219], ["S", "8f", 0.1793, 0.176, 0.6512], ["S", "8f", 0.2004, 0.1732, 0.064], ["S", "8f", 0.2464, 0.0085, 0.8741]], "relaxed_in": "r²SCAN+rVV10", "starting_structure": "a calculated one from the Materials Project"}, "values": {"band_gap_eV": 2.77, "gap_type": "indirect", "valence_top_at": "zone-boundary point k = (0, 1, 0)", "conduction_bottom_at": "Γ", "least_direct_gap_eV": 2.88, "least_direct_gap_at": "zone-boundary point k = (0, 1, 0)"}, "ground_state": {"method": "r²SCAN+rVV10", "program": "our DFT code", "energy_above_hull_meV_per_atom": 0, "band_gap_eV": 2.01, "magnetic_order_without_4f_moments": "none"}, "run_times": {"this_property": ["Our DFT code, HSE06 single point with band energies (28 atoms, 12 k-points, bands at 3 k-points): 2.9 min on 32 vCPUs (AMD EPYC)."]}}